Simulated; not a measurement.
{"material": "amorphous SiO₂/largely crystalline HfO₂ with an oxide layer of 75% Gd and 25% Th", "family": "dipole layers between amorphous silica and largely crystalline hafnia", "design": {"dopant": "Gd", "codopant": "Th", "share": 25}, "added_cations_1e14_per_cm2": {"Gd": 5.44, "Th": 1.81}, "method": "Learned potentials made this structure. NEP89 quenched the two films, and PET-MAD relaxed them, and then, with every mass set to 25 u, melted the middle of the stack at 5000 K, held it at 3200 K for 4.5 ps, cooled it to 1400 K in 9 ps and then to 100 K, and relaxed it. r²SCAN in VASP at 420 eV (PAW, Γ point, dipole correction) then relaxed it for up to 12 steps, towards 0.12 eV/Å. Atoms tagged 0 stayed where the potentials put them, and those tagged 2 moved as one body. A threshold shift is the vacuum step of a blank, which is the same stack with a layer of HfO₂, less this stack's. The learned potential is poor for open 4f shells, so it melted Y in place of Gd, and only the DFT relaxation tells the two apart. There Gd is trivalent, with its 4f electrons held in the core, so their levels are left out of the gap. Our DFT code has no PAW file of Eu, Gd or Yb with 4f in the core, so VASP calculated these cells. The undoped ones are our DFT code's.", "check_against_measurements": "This method missed its check: for six elements, differences between mean shifts were 0.32 V off, where 0.25 was allowed and predicting no change gives 0.44. That supports a large change's direction, and not its size. The other quantities are unchecked. Measured with Gd alone, in other stacks: about −0.35 V from a cap of unknown dose, though +0.11 V without the gate's silicon overlayer (Caraveo-Frescas et al., Applied Physics Letters, 2012). No measured shift was compared for Th.", "limits": "There is no silicon channel, gate metal or fixed charge, and the layer was put at the interface by hand. The potentials have no explicit long-range electrostatics. PET-MAD's energies favour large dipoles more than r²SCAN's do, so it probably exaggerates differences between layers. The slab's free faces can set its gap. The melt's height is fixed by an assumed volume for each oxide, which the added thickness mostly repeats.", "note": "This is one small glass. Its step scatters from glass to glass by 0.6 to 1.2 V, depending on the layer, so only the mean of many is a prediction. A state's shares are of its weight inside VASP's PAW spheres, and another division would give other shares.", "zero_of_the_shifts": "The blank only adds HfO₂ to HfO₂, which should shift nothing, yet its vacuum step lies 0.26 ± 0.05 V from that of the stack with no layer, for an unknown cause. So the zero of these shifts is unsure by about that much, and those from the blank were mostly more negative than the measured ones.", "threshold_shift_of_all_cells_V": {"mean": -0.355, "standard_error": 0.073, "cells": 128, "mean_from_the_stack_with_no_layer": -0.09}, "r2SCAN": {"vacuum_step_hafnia_less_silica_eV": -0.23, "slab_gap_eV": 3.972, "highest_filled_state_shares": {"O": 0.94, "Si": 0.0, "Hf": 0.06, "Gd": 0.0, "Th": 0.0}, "lowest_empty_state_shares": {"O": 0.22, "Si": 0.05, "Hf": 0.3, "Gd": 0.13, "Th": 0.3}, "threshold_shift_V": -0.566, "largest_force_left_eV_per_angstrom": 0.128, "dopants": {"Gd": {"effective_coordination_number": 5.11, "oxygen_bond_angstrom": 2.283, "share_of_its_oxygens_on_Si": 0.45, "share_of_its_oxygens_on_Hf": 0.62}, "Th": {"effective_coordination_number": 5.34, "oxygen_bond_angstrom": 2.319, "share_of_its_oxygens_on_Si": 0.33, "share_of_its_oxygens_on_Hf": 0.67}}, "Si_O_Si_bridges": 42, "oxygens_on_one_Si": 12, "O_O_bonds": 0}, "structure_from_the_learned_potentials": {"cell_angstrom": [10.5, 10.5, 29.0], "elements": "O Si O O Si O O O Si O O O Si Si O O Si O O Si Si Si O O O O O O O Si Si O O Si O Si Si O Si O O O O O O O Si O O Si O Si O Si O Si O O O Si O O O Si O O Si Si O O O O O O Hf O O Hf O Hf O Hf O O Hf O O O O O O Hf O O Hf Hf O O Hf O Hf O O O O O O Hf Hf Hf O Hf O Hf Hf O Hf O O O O Hf O O O Hf Hf O O Hf O O O Hf O O Hf O O O Hf O O O O Gd Th Th Gd O Gd Gd O O O O Gd Gd O O O O O O O", "tags": "111010011110011110000000011011011100110100001000111110100110100100001011222122221211212122112121111122112111112221121122112212211222121112221221111111111111111111111", "positions_angstrom": [[6.928, 4.281, 15.86], [9.711, 6.924, 13.617], [5.939, 6.102, 8.985], [5.727, 4.44, 7.162], [5.602, 8.144, 13.504], [9.86, 3.636, 5.762], [4.069, 10.345, 7.501], [7.426, 7.828, 10.046], [9.942, 9.635, 11.981], [6.805, 3.762, 9.455], [6.114, 7.492, 12.12], [3.89, 1.062, 5.158], [5.192, 7.603, 5.946], [5.853, 0.938, 10.942], [1.739, 3.99, 9.481], [3.249, 5.821, 8.981], [1.657, 5.603, 9.04], [2.062, 2.992, 5.511], [9.553, 6.292, 5.92], [6.739, 4.906, 8.319], [4.602, 10.347, 5.955], [10.162, 10.208, 6.388], [0.714, 2.523, 7.698], [4.682, 3.587, 5.074], [3.867, 2.398, 7.417], [9.393, 0.431, 12.824], [2.417, 2.531, 11.788], [0.279, 1.008, 5.591], [8.901, 2.264, 9.051], [8.522, 8.669, 9.243], [3.622, 2.554, 5.797], [1.102, 6.315, 10.396], [4.792, 1.457, 12.049], [6.036, 8.27, 10.73], [6.201, 0.14, 6.123], [4.479, 6.776, 8.79], [7.894, 4.42, 12.701], [0.588, 1.678, 10.151], [4.22, 1.172, 8.443], [3.011, 1.44, 9.518], [7.399, 4.626, 5.186], [4.439, 8.884, 5.248], [8.222, 4.952, 7.633], [5.248, 6.187, 5.152], [5.526, 1.18, 9.343], [1.017, 6.368, 7.628], [5.783, 4.693, 5.569], [9.318, 7.638, 8.256], [8.4, 3.284, 13.766], [1.378, 5.715, 11.917], [2.94, 5.7, 12.39], [2.004, 2.53, 10.216], [0.767, 6.79, 13.04], [8.778, 4.847, 6.086], [6.049, 9.847, 11.084], [7.301, 9.563, 6.626], [8.658, 9.953, 5.847], [0.608, 4.371, 12.15], [4.145, 8.86, 13.162], [10.303, 7.266, 7.012], [7.273, 1.691, 11.079], [10.142, 0.188, 7.942], [4.367, 7.405, 7.316], [7.926, 2.876, 10.197], [7.586, 9.566, 8.228], [0.325, 8.695, 6.358], [10.347, 1.604, 8.709], [0.586, 2.57, 6.083], [8.631, 3.83, 11.311], [6.732, 8.081, 6.223], [9.39, 9.42, 10.429], [4.655, 7.965, 9.902], [8.724, 9.46, 21.912], [5.225, 6.738, 22.111], [1.726, 8.212, 23.497], [5.066, 6.817, 14.278], [3.467, 1.816, 23.92], [10.472, 0.375, 22.39], [5.218, 4.208, 21.914], [10.472, 5.624, 22.397], [7.196, 5.423, 20.128], [5.227, 8.211, 23.501], [3.118, 5.447, 20.136], [10.481, 0.018, 20.313], [6.973, 0.374, 22.398], [1.593, 10.353, 18.086], [6.971, 1.813, 23.926], [2.934, 1.363, 16.439], [10.475, 9.507, 23.864], [1.723, 6.737, 22.109], [4.867, 2.519, 18.335], [8.658, 3.325, 15.86], [1.722, 1.488, 22.105], [8.772, 0.5, 18.454], [8.719, 2.96, 23.502], [10.116, 7.52, 17.149], [1.439, 7.385, 17.842], [1.418, 1.364, 14.256], [8.931, 4.577, 19.619], [2.05, 2.23, 19.228], [1.719, 2.959, 23.498], [6.978, 9.507, 23.874], [6.938, 8.282, 19.36], [3.753, 7.99, 19.236], [3.474, 7.068, 23.92], [1.951, 4.61, 17.868], [6.672, 7.0, 16.485], [3.2, 6.256, 18.195], [8.591, 9.585, 19.842], [0.136, 1.393, 18.757], [10.471, 1.813, 23.922], [3.473, 5.624, 22.396], [8.724, 6.738, 22.11], [1.268, 0.135, 16.017], [1.632, 4.113, 19.833], [8.722, 1.49, 22.108], [3.495, 1.121, 18.353], [9.839, 8.349, 18.98], [3.477, 9.51, 23.872], [10.476, 7.065, 23.925], [10.254, 3.013, 19.846], [6.888, 6.543, 18.369], [5.23, 9.458, 21.916], [5.223, 1.486, 22.112], [6.616, 9.122, 14.239], [8.726, 8.211, 23.498], [6.972, 5.623, 22.399], [0.104, 5.514, 20.241], [2.156, 9.327, 14.771], [3.472, 0.374, 22.395], [6.962, 4.256, 23.875], [1.729, 9.459, 21.911], [0.232, 1.81, 16.806], [5.219, 2.962, 23.5], [6.841, 0.241, 20.24], [8.866, 6.029, 18.031], [5.152, 9.331, 19.798], [8.713, 4.21, 21.917], [6.976, 7.064, 23.926], [1.719, 4.208, 21.915], [5.382, 5.556, 15.848], [10.464, 4.256, 23.871], [3.468, 4.259, 23.872], [8.351, 3.338, 18.036], [6.308, 4.468, 12.587], [10.442, 2.641, 13.068], [2.805, 0.18, 12.888], [6.794, 1.634, 18.07], [1.585, 8.86, 19.682], [1.064, 9.712, 11.946], [2.843, 7.264, 14.254], [2.016, 3.377, 15.982], [9.85, 6.878, 15.215], [8.648, 5.848, 13.046], [0.044, 3.743, 15.096], [10.032, 9.406, 16.174], [8.402, 10.111, 14.709], [4.268, 3.871, 12.746], [3.517, 0.038, 20.202], [5.174, 10.38, 18.089], [5.13, 5.569, 17.947], [9.348, 8.446, 13.036], [3.896, 4.053, 14.827], [3.375, 6.376, 16.165], [7.892, 1.459, 15.902]]}, "structure_after_r2SCAN": {"cell_angstrom": [10.5, 10.5, 29.0], "elements": "O Si O O Si O O O Si O O O Si Si O O Si O O Si Si Si O O O O O O O Si Si O O Si O Si Si O Si O O O O O O O Si O O Si O Si O Si O Si O O O Si O O O Si O O Si Si O O O O O O Hf O O Hf O Hf O Hf O O Hf O O O O O O Hf O O Hf Hf O O Hf O Hf O O O O O O Hf Hf Hf O Hf O Hf Hf O Hf O O O O Hf O O O Hf Hf O O Hf O O O Hf O O Hf O O O Hf O O O O Gd Th Th Gd O Gd Gd O O O O Gd Gd O O O O O O O", "tags": "111010011110011110000000011011011100110100001000111110100110100100001011222122221211212122112121111122112111112221121122112212211222121112221221111111111111111111111", "positions_angstrom": [[6.75, 4.193, 15.705], [9.567, 6.886, 13.472], [5.936, 6.094, 8.985], [5.727, 4.44, 7.162], [5.443, 8.048, 13.472], [9.86, 3.636, 5.762], [4.069, 10.345, 7.501], [7.431, 7.794, 10.046], [9.887, 9.618, 11.927], [6.769, 3.712, 9.398], [6.065, 7.444, 12.112], [3.89, 1.062, 5.158], [5.192, 7.603, 5.946], [5.868, 0.898, 10.932], [1.759, 3.984, 9.428], [3.242, 5.835, 8.984], [1.652, 5.601, 9.007], [2.062, 2.992, 5.511], [9.553, 6.292, 5.92], [6.739, 4.906, 8.319], [4.602, 10.347, 5.955], [10.162, 10.208, 6.388], [0.714, 2.523, 7.698], [4.682, 3.587, 5.074], [3.867, 2.398, 7.417], [9.291, 0.393, 12.755], [2.421, 2.527, 11.735], [0.279, 1.008, 5.591], [8.881, 2.241, 8.974], [8.505, 8.654, 9.233], [3.622, 2.554, 5.797], [1.027, 6.317, 10.318], [4.794, 1.418, 12.012], [6.045, 8.242, 10.736], [6.201, 0.14, 6.123], [4.479, 6.776, 8.79], [7.808, 4.402, 12.536], [0.564, 1.698, 10.155], [4.22, 1.172, 8.443], [2.979, 1.422, 9.482], [7.399, 4.626, 5.186], [4.439, 8.884, 5.248], [8.222, 4.952, 7.633], [5.248, 6.187, 5.152], [5.521, 1.152, 9.339], [1.017, 6.368, 7.628], [5.783, 4.693, 5.569], [9.318, 7.638, 8.256], [8.235, 3.27, 13.631], [1.286, 5.685, 11.823], [2.835, 5.705, 12.304], [1.993, 2.534, 10.182], [0.628, 6.732, 12.935], [8.778, 4.847, 6.086], [6.094, 9.817, 11.087], [7.301, 9.563, 6.626], [8.658, 9.953, 5.847], [0.561, 4.314, 11.995], [4.025, 8.799, 13.069], [10.303, 7.266, 7.012], [7.292, 1.648, 11.025], [10.142, 0.188, 7.942], [4.367, 7.405, 7.316], [7.903, 2.833, 10.12], [7.586, 9.566, 8.228], [0.325, 8.695, 6.358], [10.347, 1.604, 8.709], [0.586, 2.57, 6.083], [8.628, 3.796, 11.2], [6.732, 8.081, 6.223], [9.36, 9.449, 10.373], [4.667, 7.974, 9.885], [8.38, 9.305, 21.671], [4.88, 6.582, 21.87], [1.381, 8.056, 23.256], [4.853, 6.712, 14.189], [3.122, 1.66, 23.68], [10.127, 0.22, 22.15], [4.874, 4.053, 21.674], [10.127, 5.469, 22.157], [6.871, 5.288, 19.918], [4.882, 8.055, 23.261], [2.79, 5.318, 19.93], [10.134, -0.082, 20.079], [6.628, 0.218, 22.157], [1.296, 10.294, 17.878], [6.626, 1.658, 23.685], [2.66, 1.333, 16.309], [10.13, 9.351, 23.623], [1.378, 6.582, 21.868], [4.567, 2.435, 18.201], [8.478, 3.236, 15.715], [1.377, 1.332, 21.864], [8.448, 0.355, 18.21], [8.374, 2.805, 23.261], [9.862, 7.385, 16.988], [1.189, 7.243, 17.623], [1.286, 1.35, 14.119], [8.6, 4.432, 19.422], [1.702, 2.111, 19.046], [1.375, 2.804, 23.257], [6.634, 9.352, 23.633], [6.634, 8.183, 19.135], [3.505, 7.853, 18.976], [3.13, 6.912, 23.68], [1.643, 4.49, 17.707], [6.433, 6.87, 16.324], [2.935, 6.095, 18.027], [8.273, 9.468, 19.614], [-0.205, 1.28, 18.533], [10.127, 1.657, 23.681], [3.128, 5.469, 22.155], [8.379, 6.582, 21.869], [1.023, 0.107, 15.856], [1.281, 3.984, 19.63], [8.377, 1.335, 21.868], [3.187, 1.061, 18.212], [9.544, 8.249, 18.758], [3.132, 9.354, 23.632], [10.132, 6.909, 23.684], [9.932, 2.887, 19.626], [6.611, 6.428, 18.195], [4.886, 9.302, 21.675], [4.878, 1.331, 21.871], [6.416, 9.027, 14.258], [8.381, 8.056, 23.258], [6.627, 5.467, 22.158], [-0.236, 5.376, 20.027], [2.031, 9.334, 14.682], [3.127, 0.218, 22.154], [6.618, 4.1, 23.635], [1.384, 9.303, 21.67], [-0.146, 1.687, 16.565], [4.874, 2.806, 23.26], [6.523, 0.114, 20.008], [8.583, 5.895, 17.86], [4.85, 9.22, 19.564], [8.369, 4.054, 21.677], [6.632, 6.908, 23.686], [1.375, 4.053, 21.674], [5.17, 5.391, 15.705], [10.12, 4.1, 23.631], [3.123, 4.103, 23.632], [8.067, 3.188, 17.845], [6.246, 4.48, 12.315], [10.292, 2.595, 12.932], [2.751, 0.174, 12.856], [6.48, 1.504, 17.813], [1.306, 8.748, 19.462], [1.003, 9.687, 11.904], [2.631, 7.229, 14.184], [1.894, 3.399, 15.768], [9.644, 6.782, 15.062], [8.538, 5.832, 12.84], [-0.138, 3.714, 14.948], [9.854, 9.283, 16.008], [8.219, 10.06, 14.617], [4.216, 3.861, 12.565], [3.187, -0.114, 19.984], [4.84, 10.302, 17.879], [4.864, 5.445, 17.761], [9.239, 8.41, 12.911], [3.899, 3.864, 14.659], [3.065, 6.029, 15.967], [7.612, 1.415, 15.707]]}, "run_times": ["melt and quench of 2 cells with the learned potential PET-MAD, 64 runs (165 atoms): 2,091 to 6,829 s each on 4 vCPUs (AMD EPYC, Intel Xeon).", "r²SCAN relaxation in VASP, 128 runs (165 atoms): 1,042 to 4,880 s each on 16 vCPUs (AMD EPYC, Intel Xeon).", "HSE06 single point in VASP, 4 runs (165 atoms): 1,781 to 2,546 s each on 16 vCPUs (AMD EPYC)."]}